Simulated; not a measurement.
{"title": "GaCl₃(g) → GaCl₂* + Cl*, at two bonded surface atoms (bare Ga and bare N) on GaN(10-10)", "sort": "dissociative adsorption", "process": "epitaxy on GaN from the vapour, or its doping, pretreatment or contamination", "equation": "GaCl₃(g) → GaCl₂* + Cl*", "surface": "GaN(10-10): the unreconstructed m-plane. It is clean. The site is two bonded surface atoms (Ga and N), which are bare. In the equation, * marks a group on the surface.", "molecules": ["gallium trichloride"], "series": [{"series": "dissociative adsorption, as the reaction changes (crystal: GaN; face: (10-10); cover of the other sites: none; at two bonded surface atoms (bare Ga and bare N))", "what_changes": "the reaction", "here": "GaCl₃(g) → GaCl₂* + Cl*"}, {"series": "dissociative adsorption, as the face changes (reaction: GaCl₃(g) → GaCl₂* + Cl*; crystal: GaN; cover of the other sites: none)", "what_changes": "the face", "here": "(10-10), at two bonded surface atoms (bare Ga and bare N)"}, {"series": "dissociative adsorption, as the crystal changes (reaction: GaCl₃(g) → GaCl₂* + Cl*; face: (10-10); cover of the other sites: none; site: two bonded surface atoms)", "what_changes": "the crystal", "here": "GaN, at two bonded surface atoms (bare Ga and bare N)"}, {"series": "dissociative adsorption, as the site changes (reaction: GaCl₃(g) → GaCl₂* + Cl*; crystal: GaN; face: (10-10); cover of the other sites: none)", "what_changes": "the site", "here": "at two bonded surface atoms (bare Ga and bare N)"}], "method": {"slab": "The slab has 6 atomic layers, and was built at the bulk's r²SCAN+rVV10 lattice constants. Its lowest two layers are held, as is the underside's ending of H. The top's reconstruction and cover were chosen, and weren't tested against others. For this record DFT relaxed all but the 48 held atoms of the slab's 112 (Ga₄₈N₄₈H₁₆), in a periodic cell of 12.71 by 10.35 Å at 90° (1.32 nm²) that is 25 Å high.", "dft": "Plane-wave PAW DFT in our DFT code, with a cutoff of 510 eV (around which the plane waves fade out), a 2×2 mesh of k-points shifted from Γ by 0.5 and 0.5 of a step, Gaussian smearing of 0.02 eV and a dipole correction. Each gas is one molecule in a box, at the same cutoff. Structures were converged on r²SCAN+rVV10's own forces, to 0.03 eV/Å unless a doubt says otherwise, by our optimiser, in which a learned potential only chooses the next point. Each energy is then a single point with a search for lower electronic states, magnetic ones included. The values in HSE06-D3(BJ), rev-vdW-DF2, RPBE and ωB97M-V are such single points on r²SCAN+rVV10's structures, and not those methods' own minima or saddles. RPBE has no dispersion term, so can put a state that dispersion binds, as it does a large adsorbed molecule, far too high.", "search": "Paths were searched with the potential PET-MAD (PET-MAD-S 1.6, learned from r²SCAN without spin), with D3(BJ) added. From 2 choices of reacting atoms it relaxed 80 poses with the bonds half made, tried to climb from 16 of them to saddles, and drove the bonds from 26 other starts, and found 19 paths, repeats included. The choices were of these sorts: GaCl₂ goes to the Ga atom and Cl to the N atom; GaCl₂ goes to the N atom and Cl to the Ga atom. One of the lowest paths was then tried in DFT. A lower path, or another reaction altogether, may exist. Any barrier between the gas and the path's start wasn't searched for in DFT.", "zero_point_terms": "They are harmonic, from the vibrations of 10 atoms at and around the reacting bonds, with all the others held. Each is for r²SCAN+rVV10's own states, and needn't suit a method whose value is between others."}, "known_errors": ["This sort of step missed our check against measurements. Against 3 measured activation energies of hydrides' and HCl's sticking on Si(001) and Ge(001), with zero-point terms added and the lowest of our mechanisms for each, r²SCAN+rVV10 was off by 0.33 eV on average (98% of their mean size), and too low in each. On the same structures the error was 0.26 eV (77%) in HSE06-D3(BJ), 0.21 eV (62%) in rev-vdW-DF2, 0.19 eV (57%) in RPBE. An apparent activation energy of sticking is only a rough measure of the saddle's energy from the gas.", "In 94 random steps of this kind, a second search with two to four times the tries found a path more than 0.1 eV lower, or one with no barrier, in 6, where barriers averaged 1.0 eV. Six slower ones hadn't ended, and neither search can find a mechanism that wasn't among its routes.", "On our structures, mostly of non-metals, VASP's single points repeated 133 of r²SCAN+rVV10's barriers to 0.008 eV on average (1% of their mean size), and 159 reaction energies to 0.012 eV (1%). A finer k-mesh moved such values by under 0.01 eV on average (under 1%), and by 0.17 eV at most.", "Energies are electronic ones, extrapolated to no smearing, with no zero-point, thermal or entropy terms and no spin–orbit coupling. They hold for this slab and coverage, and the slab's size wasn't varied for this case."], "doubts": ["Some of these results are doubtful; see the notes after them."], "reacting_bonds": {"site_and_mechanism": "GaCl₂ goes to the N atom and Cl to the Ga atom", "bonds_to_form": ["Ga113–N6", "Cl114–Ga2"], "bonds_to_break": ["Ga113–Cl114"]}, "outcome": "No stable product was found. The atoms were dragged into the product's bonding, and fell out of it when they were let go.", "values": [{"quantity": "barrier", "definition": "No saddle was found, in r²SCAN+rVV10. The other methods didn't test that.", "eV": null}, {"quantity": "adsorption energy", "definition": "The energy of the path's start less that of the reactants apart. It's negative where the gas binds, before it reacts. Only places near the reacting sites were searched.", "eV": {"r²SCAN+rVV10": -3.25, "HSE06-D3(BJ)": -3.47, "rev-vdW-DF2": -2.85, "RPBE": -1.78, "ωB97M-V": -3.32}, "agreement": "The slab's 4 methods with dispersion agree on the sign, and span 0.62 eV, or 19% of r²SCAN+rVV10's value. RPBE, without dispersion, has the same sign as r²SCAN+rVV10.", "zero_point_term_to_add_eV": {"r²SCAN+rVV10": 0.04}}], "states": {"about": "All of these are r²SCAN+rVV10's, unless a key names another method. An atom's number is its place in the cell, and a bonded neighbour is any atom within about 1.3 times the sum of the covalent radii, which at a saddle can be a mere contact. Energies count from the surface before the step, with any arriving gas far away. A slab's gap and edges are those of the whole thin slab at its k-points, surface states and underside included, so they aren't the material's own. Those points omit Γ, so they can overstate even the slab's gap, and serve only to compare states. Where a molecule has no bound empty level, its LUMO is a state of its box. The dipole is the whole cell's, and is positive where its positive end is on top.", "in_order": [{"state": "the surface before the step", "is": "a minimum", "bonded_neighbours_Å": {"Ga2": "N6 1.81, N22 1.90, N23 1.90", "N6": "Ga2 1.81, Ga26 1.88, Ga27 1.88"}, "bader_charges_e": {"Ga2": 1.55, "N6": -1.59}, "gap_eV": {"r²SCAN+rVV10": 2.66, "HSE06-D3(BJ)": 3.49}, "band_edges_from_the_vacuum_eV": {"r²SCAN+rVV10": {"highest_filled": -5.93, "lowest_empty": -3.26}, "HSE06-D3(BJ)": {"highest_filled": -6.32, "lowest_empty": -2.84}}, "dipole_e_Å": 0.14}, {"state": "the arriving gas", "is": "a molecule of GaCl₃", "lengths_Å": {"Ga113–Cl114": 2.1}, "bonded_neighbours_Å": {"Ga113": "Cl114 2.10, Cl115 2.10, Cl116 2.10", "Cl114": "Ga113 2.10"}, "bader_charges_e": {"Ga113": 1.61, "Cl114": -0.54}, "homo_lumo_gap_eV": {"r²SCAN+rVV10": 5.66, "HSE06-D3(BJ)": 6.6}}, {"state": "the path's start", "is": "a minimum", "energy_eV": -3.25, "lengths_Å": {"Ga113–N6": 1.88, "Cl114–Ga2": 2.36, "Ga113–Cl114": 2.4}, "bonded_neighbours_Å": {"Ga2": "N22 1.89, N23 1.91, N6 1.94, Cl114 2.36", "N6": "Ga113 1.88, Ga2 1.94, Ga27 1.94, Ga26 1.97", "Ga113": "N6 1.88, Cl116 2.13, Cl115 2.28, Cl114 2.40", "Cl114": "Ga2 2.36, Ga113 2.40"}, "bader_charges_e": {"Ga2": 1.67, "N6": -1.64, "Ga113": 1.64, "Cl114": -0.6, "sum over the atoms from the gas": -0.13}, "gap_eV": {"r²SCAN+rVV10": 2.59, "HSE06-D3(BJ)": 3.45}, "dipole_e_Å": -0.11, "other_bonds_since_the_reactants": "Ga10–Cl115 formed"}, {"state": "the path's end", "is": "no minimum, but the point to which the atoms were dragged", "energy_eV": -3.1, "lengths_Å": {"Ga113–N6": 1.85, "Cl114–Ga2": 2.24, "Ga113–Cl114": 2.9}, "other_bonds_since_the_reactants": "Ga10–Cl115 formed"}]}, "structures": {"about": "Positions in Å of the reacting groups and the atoms that hold them, with the vacuum along +z. The slab is periodic in its plane, so two bonded atoms may be printed a cell apart. The minima and saddles are r²SCAN+rVV10's.", "the path's start": "Ga2 4.73 2.58 13.81; N6 4.82 4.51 13.87; Ga10 4.73 7.87 13.81; N22 3.17 1.91 12.97; N23 6.33 1.91 13.02; Ga26 3.16 5.16 13.04; Ga27 6.41 5.16 12.97; Ga113 5.05 4.80 15.71; Cl114 4.28 2.57 16.12; Cl115 4.17 6.89 16.03; Cl116 6.69 4.84 17.06"}, "notes_on_the_results": {"doubts": ["One of the potential's lowest adsorbed complexes reacted as DFT relaxed it, by this step or another, so there may be a way with no barrier, or a deeper well before the saddle."]}, "run_times": ["relaxations with the learned potential PET-MAD and D3(BJ) (112 atoms): 22 s on 8 vCPUs (Intel Xeon).", "search for the step's paths with the learned potential PET-MAD and D3(BJ) (116 atoms): 5,426 s on 16 vCPUs (AMD EPYC).", "r²SCAN+rVV10 relaxation in our DFT code, with the learned potential PET-MAD choosing the steps, 5 runs (112 to 116 atoms): 55 to 226 s each on 16 vCPUs (AMD EPYC, Intel Xeon).", "r²SCAN+rVV10 single point in our DFT code, with a search for lower electronic states, 7 runs (112 to 116 atoms): 89 to 244 s each on 16 vCPUs (AMD EPYC, Intel Xeon).", "r²SCAN+rVV10 relaxation of a molecule in our DFT code, with the learned potential PET-MAD choosing the steps (4 atoms): 15 s on 8 vCPUs (AMD EPYC).", "r²SCAN+rVV10 single point of a molecule in our DFT code, with a search for lower electronic states (4 atoms): 17 s on 8 vCPUs (AMD EPYC).", "r²SCAN+rVV10 search for saddles and their ends in our DFT code, with the learned potential PET-MAD choosing the steps (116 atoms): 807 s on 16 vCPUs (AMD EPYC 9755).", "rev-vdW-DF2 single point of a molecule in our DFT code, with a search for lower electronic states (4 atoms): 13 s on 8 vCPUs (AMD EPYC).", "RPBE single point of a molecule in our DFT code, with a search for lower electronic states (4 atoms): 8 s on 8 vCPUs (AMD EPYC).", "HSE06-D3(BJ) single point of a molecule in our DFT code, with a search for lower electronic states (4 atoms): 15 s on 8 vCPUs (AMD EPYC).", "ωB97M-V single point of a molecule in our DFT code, with a search for lower electronic states (4 atoms): 29 s on 8 vCPUs (AMD EPYC).", "rev-vdW-DF2 single point in our DFT code, with a search for lower electronic states, 2 runs (112 to 116 atoms): 70 to 150 s each on 16 vCPUs (AMD EPYC, Intel Xeon).", "RPBE single point in our DFT code, with a search for lower electronic states, 2 runs (112 to 116 atoms): 53 to 95 s each on 16 vCPUs (AMD EPYC).", "HSE06-D3(BJ) single point in our DFT code, with a search for lower electronic states (112 atoms): 26 s on one H200.", "ωB97M-V single point in our DFT code, with a search for lower electronic states (112 atoms): 59 s on one H200.", "HSE06-D3(BJ) single point in our DFT code, with a search for lower electronic states (116 atoms): 1,583 s on 16 vCPUs (Intel Xeon).", "ωB97M-V single point in our DFT code, with a search for lower electronic states (116 atoms): 7,075 s on 16 vCPUs (Intel Xeon).", "r²SCAN+rVV10 force constants by finite differences in our DFT code (4 atoms): 50 s on 8 vCPUs (AMD EPYC).", "r²SCAN+rVV10 force constants by finite differences in our DFT code, 2 runs (112 to 116 atoms): 382 to 1,030 s each on 16 vCPUs (AMD EPYC).", "search for the lowest product with the learned potential PET-MAD and D3(BJ) (116 atoms): 317 s on 16 vCPUs (AMD EPYC)."]}